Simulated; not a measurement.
{"formula": "Hf2Pt9Al", "space_group": "P4/mmm", "property": "electric field gradients and quadrupole couplings", "method": {"name": "r²SCAN", "program": "dft", "known_error": "These runs use's own PAW data, which differ from the ground state's."}, "notes": ["The gradients are for atoms at rest. Vzz is the tensor's principal value of largest size. A coupling is the size of eQVzz/h, for the isotope's tabulated quadrupole moment Q (Stone, IAEA, INDC(NDS)-0833, 2021). A site's number counts its element's sites in the structure's order.", "Spin–orbit coupling is left out, which can move the gradients at and beside Hf and Pt. In our tests it moved some heavy elements' by next to nothing, and Bi's in Bi₂Se₃ by over half."], "caution": "Some of these results are doubtful; see the notes after them.", "structure": {"cell": {"a": 3.976, "c": 11.87}, "sites": [["Hf", "2g", 0, 0, 0.3285], ["Pt", "1c", 0.5, 0.5, 0], ["Pt", "2e", 0, 0.5, 0.5], ["Pt", "2h", 0.5, 0.5, 0.3309], ["Pt", "4i", 0, 0.5, 0.1619], ["Al", "1a", 0, 0, 0]], "relaxed_in": "r²SCAN", "starting_structure": "a calculated one from the Alexandria database"}, "values": {"sites": {"Hf": {"Vzz_1e21_V_per_m2": null}, "Pt1": {"Vzz_1e21_V_per_m2": -10.6, "asymmetry": 0.0, "Vzz_axis": "along c"}, "Pt2": {"Vzz_1e21_V_per_m2": -7.88, "asymmetry": 0.04, "Vzz_axis": "at right angles to c"}, "Pt3": {"Vzz_1e21_V_per_m2": -9.16, "asymmetry": 0.0, "Vzz_axis": "along c"}, "Pt4": {"Vzz_1e21_V_per_m2": -10.4, "asymmetry": 0.04, "Vzz_axis": "at right angles to c"}, "Al": {"Vzz_1e21_V_per_m2": -0.02}}}, "ground_state": {"method": "r²SCAN", "program": "dft", "energy_above_hull_meV_per_atom": 0, "magnetic_order": "none"}, "notes_on_the_results": {"notes": ["In 10²¹ V/m², Vzz comes out as +0.15 (asymmetry 0.00) at Hf. That isn't given as a value, since it changes much with the k-points.", "By Löwdin's projections in the DFT code, Pt1's d orbitals hold 9.00 electrons, and dxy + dx²−y² − (dxz + dyz)/2 − dz² is +0.04, with z along the axis of Vzz; Pt3's d orbitals hold 8.96 electrons, and dxy + dx²−y² − (dxz + dyz)/2 − dz² is −0.01, with z along the axis of Vzz; Pt4's d orbitals hold 8.99 electrons, and dxy + dx²−y² − (dxz + dyz)/2 − dz² is +0.02, with z along the axis of Vzz. These counts move charge from anions to cations, so they compare only between sites with like neighbours, and to about 0.03 electron. A positive imbalance makes Vzz more positive, but uneven p orbitals, which aren't counted, often outweigh it.", "The gradient at Pt1, Pt2, Pt3 and Pt4 is what is left of large parts that cancel.", "At Al, a coarser mesh of k-points may change the gradient by up to a quarter, or by 0.04 × 10²¹ V/m² where it is small.", "We haven't compared a gradient at Pt1, Pt2, Pt3 and Pt4 with measurement, so the known error doesn't cover it.", "At Al the asymmetry comes out as 0.00, and 27Al's coupling and highest NQR line as 0.079 and 0.024 MHz. Only Vzz is given as a value, and it shows only that the gradient is near zero, since in a metal so small a one may be mostly the k-mesh's noise."]}, "run_times": {"this_property": ["r²SCAN single point with electric field gradients (12 atoms, 1,014 k-points): 80 s on 4 vCPUs (Intel Xeon).", "r²SCAN single point with electric field gradients on a coarser k-mesh as a check (12 atoms, 486 k-points): 52 s on 4 vCPUs (Intel Xeon).", "r²SCAN single point (12 atoms, 486 k-points): 27 s on 4 vCPUs (AMD EPYC).", "Together these used 11 vCPU-minutes."]}}